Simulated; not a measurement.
{"formula": "Sr4Bi6O19", "space_group": "I23", "property": "phonon spectrum", "method": {"name": "harmonic phonons by finite displacements in r²SCAN", "program": "The DFT code for the forces and phonopy 4.13 for the dynamical matrices, with our own scripts for the force constants, their interpolation and the sums", "known_error": "In our tests of r²SCAN on insulators without moments, the highest optical frequency at Γ, without any longitudinal shift, was typically 1.3% from the measured one (91 crystals) and the entropy at 298 K 1.2% (62), with nine in ten within about 6 and 4%, but one soft polar mode was 30% too low. Those tests had phonopy's usual interpolation, and not this one, which hasn't been tested against measurement. It's least sure for the softest sound waves, which it can make too stiff or too soft, and so for the displacements, above all in layers, chains or molecules."}, "notes": ["The force constants are from frozen waves at 3 distinct wavevectors, on a superlattice that is at least 16 Å across.", "The LO–TO splitting is from Born charges and ε∞ found by perturbation theory with r²SCAN.", "The sums over the modes are given whether or not the crystal survives to each temperature, and leave out anharmonicity and thermal expansion.", "An instability between the calculated wavevectors could be missed, as could a weak one to a uniform strain.", "The Debye temperature is that of a Debye spectrum with the same mean frequency, and can lie far from the usual one, which rests on the sound waves.", "The vibrations are calculated without spin–orbit coupling, which can shift them with such heavy atoms."], "structure": {"cell": {"a": 9.717}, "sites": [["Sr", "8c", 0.1433, 0.1433, 0.1433], ["Bi", "12e", 0.1665, 0.5, 0], ["O", "2a", 0, 0, 0], ["O", "12d", 0.3574, 0, 0], ["O", "24f", 0.0087, 0.2845, 0.6783]], "relaxed_in": "r²SCAN", "starting_structure": "a calculated one from the Alexandria database"}, "values": {"has_imaginary_modes": false, "highest_frequency_cm-1": 668, "optical_frequencies_at_gamma_cm-1": [57, 57, 57, 77, 77, 77, 79, 79, 79, 94, 104, 104, 104, 110, 110, 115, 115, 115, 126, 126, 126, 144, 144, 144, 147, 154, 154, 154, 182, 208, 208, 214, 214, 214, 230, 230, 230, 271, 271, 271, 282, 282, 297, 297, 297, 341, 341, 341, 396, 396, 396, 398, 398, 398, 400, 415, 415, 415, 437, 437, 460, 460, 460, 474, 478, 478, 478, 498, 498, 498, 516, 516, 539, 561, 561, 561, 593, 593, 593, 649, 649, 649, 657, 657], "frequencies_at_zone_boundary_cm-1": {"N": [19, 44, 52, 60, 65, 69, 76, 77, 80, 82, 86, 92, 97, 97, 104, 104, 107, 111, 112, 119, 123, 124, 130, 135, 140, 143, 143, 157, 158, 169, 171, 177, 186, 193, 204, 217, 226, 228, 241, 246, 258, 263, 269, 282, 290, 301, 303, 311, 342, 345, 355, 380, 380, 396, 397, 404, 407, 409, 412, 418, 420, 432, 446, 448, 455, 465, 479, 484, 489, 494, 498, 502, 520, 520, 523, 549, 549, 563, 588, 589, 594, 629, 638, 649, 650, 660, 662], "H": [46, 46, 46, 53, 53, 53, 79, 79, 79, 89, 89, 89, 101, 101, 101, 108, 108, 114, 114, 114, 127, 127, 127, 138, 138, 138, 169, 169, 169, 170, 170, 172, 195, 195, 219, 219, 219, 220, 239, 239, 239, 279, 279, 279, 286, 286, 286, 327, 341, 341, 341, 398, 398, 398, 398, 398, 398, 408, 408, 417, 417, 417, 469, 469, 469, 469, 474, 474, 474, 505, 505, 505, 517, 517, 529, 553, 553, 553, 593, 593, 593, 632, 632, 651, 651, 651, 668]}, "dispersion_cm-1": {"(ζ, 0, 0)": {"ζ = 0": [0, 0, 0, 57, 57, 57, 77, 77, 77, 79, 79, 82, 94, 104, 104, 105, 110, 110, 115, 115, 116, 126, 126, 141, 144, 144, 146, 147, 154, 154, 154, 182, 208, 208, 214, 214, 214, 230, 230, 236, 271, 271, 282, 282, 296, 297, 297, 298, 341, 341, 360, 396, 396, 396, 398, 398, 400, 403, 415, 415, 415, 437, 437, 460, 460, 473, 474, 478, 478, 494, 498, 498, 516, 516, 517, 539, 561, 561, 593, 593, 593, 620, 649, 649, 654, 657, 657], "ζ = 1/2*": [26, 32, 54, 60, 62, 64, 73, 74, 76, 85, 85, 91, 94, 99, 103, 106, 111, 112, 113, 119, 121, 129, 130, 135, 136, 140, 152, 159, 161, 163, 163, 178, 189, 206, 212, 214, 219, 235, 239, 239, 254, 264, 276, 283, 291, 293, 300, 316, 341, 341, 354, 380, 395, 397, 399, 399, 404, 409, 411, 416, 419, 429, 448, 453, 464, 471, 472, 485, 490, 491, 496, 504, 516, 519, 523, 542, 556, 563, 589, 593, 594, 623, 641, 649, 651, 655, 666], "ζ = 1": [46, 46, 46, 53, 53, 53, 79, 79, 79, 89, 89, 89, 101, 101, 101, 108, 108, 114, 114, 114, 127, 127, 127, 138, 138, 138, 169, 169, 169, 170, 170, 172, 195, 195, 219, 219, 219, 220, 239, 239, 239, 279, 279, 279, 286, 286, 286, 327, 341, 341, 341, 398, 398, 398, 398, 398, 398, 408, 408, 417, 417, 417, 469, 469, 469, 469, 474, 474, 474, 505, 505, 505, 517, 517, 529, 553, 553, 553, 593, 593, 593, 632, 632, 651, 651, 651, 668]}, "(ζ, ζ, 0)": {"ζ = 0": [0, 0, 0, 57, 57, 57, 77, 77, 77, 79, 79, 82, 94, 104, 104, 105, 110, 110, 115, 115, 116, 126, 126, 141, 144, 144, 146, 147, 154, 154, 154, 182, 208, 208, 214, 214, 214, 230, 230, 236, 271, 271, 282, 282, 296, 297, 297, 298, 341, 341, 360, 396, 396, 396, 398, 398, 400, 403, 415, 415, 415, 437, 437, 460, 460, 473, 474, 478, 478, 494, 498, 498, 516, 516, 517, 539, 561, 561, 593, 593, 593, 620, 649, 649, 654, 657, 657], "ζ = 1/4*": [16, 34, 43, 52, 64, 67, 69, 74, 77, 81, 87, 90, 94, 100, 102, 107, 110, 111, 114, 115, 119, 126, 129, 138, 141, 143, 144, 153, 156, 159, 162, 180, 196, 204, 209, 216, 219, 229, 235, 242, 263, 270, 274, 280, 292, 300, 301, 306, 341, 343, 357, 386, 387, 396, 399, 402, 406, 407, 412, 416, 417, 435, 440, 454, 459, 469, 476, 479, 486, 494, 498, 501, 517, 518, 520, 541, 558, 562, 591, 591, 594, 624, 644, 650, 651, 659, 660], "ζ = 1/2": [19, 44, 52, 60, 65, 69, 76, 77, 80, 82, 86, 92, 97, 97, 104, 104, 107, 111, 112, 119, 123, 124, 130, 135, 140, 143, 143, 157, 158, 169, 171, 177, 186, 193, 204, 217, 226, 228, 241, 246, 258, 263, 269, 282, 290, 301, 303, 311, 342, 345, 355, 380, 380, 396, 397, 404, 407, 409, 412, 418, 420, 432, 446, 448, 455, 465, 479, 484, 489, 494, 498, 502, 520, 520, 523, 549, 549, 563, 588, 589, 594, 629, 638, 649, 650, 660, 662]}, "(ζ, ζ, ζ)": {"ζ = 0": [0, 0, 0, 57, 57, 57, 77, 77, 77, 79, 79, 82, 94, 104, 104, 105, 110, 110, 115, 115, 116, 126, 126, 141, 144, 144, 146, 147, 154, 154, 154, 182, 208, 208, 214, 214, 214, 230, 230, 236, 271, 271, 282, 282, 296, 297, 297, 298, 341, 341, 360, 396, 396, 396, 398, 398, 400, 403, 415, 415, 415, 437, 437, 460, 460, 473, 474, 478, 478, 494, 498, 498, 516, 516, 517, 539, 561, 561, 593, 593, 593, 620, 649, 649, 654, 657, 657], "ζ = 1/2*": [54, 57, 59, 59, 59, 66, 66, 66, 83, 90, 90, 90, 93, 101, 103, 103, 103, 115, 115, 115, 126, 126, 126, 126, 143, 146, 155, 155, 155, 173, 183, 183, 183, 192, 192, 192, 228, 234, 250, 250, 250, 266, 279, 279, 279, 307, 307, 307, 349, 349, 349, 381, 381, 381, 402, 408, 408, 408, 411, 412, 435, 435, 435, 449, 452, 476, 476, 476, 490, 490, 490, 512, 521, 521, 521, 554, 554, 554, 587, 587, 591, 639, 639, 639, 659, 659, 659], "ζ = 1": [46, 46, 46, 53, 53, 53, 79, 79, 79, 89, 89, 89, 101, 101, 101, 108, 108, 114, 114, 114, 127, 127, 127, 138, 138, 138, 169, 169, 169, 170, 170, 172, 195, 195, 219, 219, 219, 220, 239, 239, 239, 279, 279, 279, 286, 286, 286, 327, 341, 341, 341, 398, 398, 398, 398, 398, 398, 408, 408, 417, 417, 417, 469, 469, 469, 469, 474, 474, 474, 505, 505, 505, 517, 517, 529, 553, 553, 553, 593, 593, 593, 632, 632, 651, 651, 651, 668]}}, "density_of_states": {"bin_width_cm-1": 40, "percent_of_modes": [1, 9, 13, 10, 6, 6, 5, 5, 4, 4, 9, 6, 7, 5, 4, 2, 5]}, "mean_frequency_cm-1": 306, "mean_frequency_by_element_cm-1": {"Sr": 109, "Bi": 154, "O": 395}, "debye_temperature_of_the_mean_frequency_K": 586, "widest_gap_cm-1": 26, "branch_groups": [{"branches": 48, "range_cm-1": [0, 327], "kinetic_energy_percent": {"O": 41, "Bi": 34, "Sr": 25}}, {"branches": 3, "range_cm-1": [341, 360], "kinetic_energy_percent": {"O": 94}}, {"branches": 24, "range_cm-1": [380, 529], "kinetic_energy_percent": {"O": 94}}, {"branches": 3, "range_cm-1": [539, 564], "kinetic_energy_percent": {"O": 99}}, {"branches": 3, "range_cm-1": [587, 594], "kinetic_energy_percent": {"O": 97}}, {"branches": 6, "range_cm-1": [620, 668], "kinetic_energy_percent": {"O": 97}}], "zero_point_energy_meV_per_atom": 56.8, "vibrational_free_energy_meV_per_atom": {"50 K": 56, "100 K": 54, "200 K": 41, "298 K": 20, "600 K": -82, "1000 K": -274}, "vibrational_entropy_J_per_K_mol_atoms": {"50 K": 2.7, "100 K": 7.7, "200 K": 16.8, "298 K": 24.2, "600 K": 39.7, "1000 K": 51.9}, "isochoric_heat_capacity_J_per_K_mol_atoms": {"50 K": 4.8, "100 K": 9.9, "200 K": 16.7, "298 K": 20.2, "600 K": 23.5, "1000 K": 24.4}, "isochoric_specific_heat_at_298_K_J_per_g_K": 0.306, "mean_on_site_force_constant_N_per_m": {"Sr": 77, "Bi": 464, "O": 171}, "rms_displacement_along_one_axis_at_298_K_Å": {"Sr": 0.114, "Bi": 0.076, "O": 0.106}, "rms_displacement_along_one_axis_at_0_K_Å": {"Sr": 0.046, "Bi": 0.028, "O": 0.06}}, "ground_state": {"method": "r²SCAN", "program": "dft", "energy_above_hull_meV_per_atom": 66, "magnetic_order": "none"}, "notes_on_the_results": {"notes": ["For the interpolation, each force constant, apart from the dipoles' part, which is summed by Ewald's method, is shared among its pair's periodic images, with weights that fall as the seventh power of their distance, and the shares are then adjusted to meet Born and Huang's conditions of rotational invariance and zero stress. That leaves the modes at the superlattice's own wavevectors as they were calculated.", "The optical frequencies at Γ are without the shift of the longitudinal modes, which takes none above the highest.", "The zone's boundary is listed only where a wave doubles the cell. The softest mode there has 57% of its kinetic energy on Bi, 23% on O and 20% on Sr. O moves furthest.", "The dispersion's lines are in the reciprocal axes of the conventional cell, and run from Γ up to the wave that doubles the primitive cell. A point with * is interpolated, which is least sure for the lowest branches, and can make a real mode imaginary, or an imaginary one real. At ζ = 0 the longitudinal modes have their shift for that direction.", "The remaining notes are on the crystal's structure and ground state.", "At its size, the gap in r²SCAN is typically 20 to 40% too narrow, by our tests, and can be under half the real one."]}, "run_times": {"this_property": ["r²SCAN single point, 69 runs: from 22 s (29 atoms, 6×6×6 k-mesh) to 12 min (58 atoms, 108 k-points) on 16 vCPUs (AMD EPYC), summing to 4.3 h.", "r²SCAN DFPT permittivity and Born charges with their ground state (29 atoms, 5×5×5 k-mesh, further k-points of its own for the field's response): 2.6 min on 16 vCPUs (AMD EPYC).", "phonopy, phonon spectrum and thermal properties from given force constants (29 atoms): 8 s on 4 vCPUs (Intel Xeon).", "phonopy, phonon spectrum and thermal properties from given force constants (29 atoms): 23 s on 1 vCPU (Intel Xeon).", "phonopy, phonon density of states from given force constants (29 atoms): 3 s on 1 vCPU (Intel Xeon).", "phonopy, phonon dispersion from given force constants (29 atoms): 1 s on 1 vCPU (Intel Xeon).", "Together these used 69 vCPU-hours."]}}